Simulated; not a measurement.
{"formula": "YMgAu2", "space_group": "Fm-3m", "property": "surface energy and work function", "of": {"face": "(1 0 0)", "termination": "half a plane of Au, with YMg at 1.73 Å beneath it as cut"}, "method": {"name": "r²SCAN on a slab", "program": "dft", "known_error": "In our r²SCAN tests, work functions were 0.2 eV too low on average and up to 0.7 (37 faces of 16 crystals), and five elements' mean surface energies within 21% of measurement; compounds' are untested."}, "notes": ["The surface stress is rough: in our test on one face of a metal, it went from 0.8 to 1.9 N/m with the mesh and the thickness.", "The cut leaves half of one plane on each side, and a face that ends in a whole plane can have very different values.", "The cut breaks 25.2 Au–Au (3.45 Å), 16.8 Mg–Au (2.99 Å), 16.8 Y–Au (2.99 Å) and 8.4 Y–Mg (3.45 Å) bonds per nm², for the two new faces together.", "The slab is bare and stoichiometric. A learned potential (PET-OMat) chose its cut and starting positions, from which r²SCAN relaxed it. A reconstruction may have been missed, and no other thickness was tried.", "The values leave out spin–orbit coupling."], "caution": "The crystal's structure or ground state is in some doubt; see the notes after the results.", "structure": {"cell": {"a": 6.897}, "sites": [["Y", "4a", 0, 0, 0], ["Mg", "4b", 0.5, 0.5, 0.5], ["Au", "8c", 0.25, 0.25, 0.25]], "relaxed_in": "r²SCAN", "starting_structure": "a calculated one from the Materials Project", "slab": {"atoms": 20, "thickness_A": 17.2, "surface_cell": {"a": 4.88, "b": 4.88, "gamma": 90.0}}}, "values": {"surface_energy_J_per_m2": 1.27, "work_function_eV": 4.13, "tensile_surface_stress_averaged_over_directions_N_per_m": 0.3, "outer_atoms_move_out_from_slab_middle_A": {"Au": -0.24}}, "ground_state": {"method": "r²SCAN", "program": "dft", "energy_above_hull_meV_per_atom": 9, "magnetic_order": "none"}, "notes_on_the_results": {"notes": ["Another cut of this face gives 1.28 J/m², as the mean of its two sides.", "The remaining notes are on the crystal's structure and ground state.", "The crystal lies 9 meV per atom above another structure of this formula, one from OQMD in space group P6_3/mmc."]}, "run_times": {"this_property": ["The learned potential PET-OMat, first guess at the structure, which DFT may not use (4 atoms): 7 s on 4 vCPUs (Intel Xeon).", "The learned potential PET-OMat, screening and relaxations of candidate slabs, 3 runs (at most 112 atoms): from 39 s (1 face) to 74 s (8 faces) on 16 vCPUs (AMD EPYC), summing to 2.6 min.", "r²SCAN relaxation in a fixed cell, 5 runs (cell with vacuum): from 10 s (16 atoms, 64 k-points, 4 steps) to 43 s (32 atoms, 40 k-points, 4 steps) on 16 vCPUs, summing to 2.3 min.", "r²SCAN single point, 6 runs: from 16 s (16 atoms, 144 k-points, cell with vacuum) to 42 s (32 atoms, 84 k-points, cell with vacuum) on 16 vCPUs (AMD EPYC), summing to 2.8 min.", "r²SCAN single point, 3 runs (4 atoms): from 29 s (2,448 k-points) to 60 s (2,592 k-points) on 4 vCPUs (AMD EPYC), summing to 2.0 min.", "Together these used 2.2 vCPU-hours.", "These runs were for 5 cuts of its faces together."]}}